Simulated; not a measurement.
{"material": "Hf0.5Zr0.5O2 with Lu on 6.25% of the cation sites and compensating vacancies on 1.56% of the O sites, as a (111) film at +2% biaxial strain", "series": ["Hf0.5Zr0.5O2 with 2 X on cation sites and 1 anion vacancy, in a cell of 32 formula units, as a (111) film at +2% strain: the element X changes", "Hf0.5Zr0.5O2 with 2 Lu on cation sites and 1 anion vacancy, in a cell of 32 formula units, as a (111) film: the strain changes", "Fluorite oxides with 2 Lu on cation sites and 1 anion vacancy, in a cell of 32 formula units, as a (111) film at +2% strain: the host changes"], "method": "Plane-wave PAW DFT in our DFT code, with static nuclei, in a neutral periodic cell of 32 formula units, Hf15Zr15Lu2O63. Structures were searched with the learned potential PET-MAD, which also proposed the steps, and relaxed on r²SCAN+rVV10's forces at the k-point (¼, ¼, ¼). Values in r²SCAN, PBEsol and LDA are each relaxed again in that functional, on its own lattice, and HSE06's are single points on the r²SCAN+rVV10 structures. Energies, gaps and charges are taken on four k-points that include Γ, after a search for lower electronic states, which also tries spin in the main method, and in the others if the gap is narrow. A gap is between the last filled and the first empty level there, a defect's included. The smooth cutoff is centred at 570 eV, or 510 eV in HSE06. The film is a bulk cell with no surfaces, whose plane is held at this strain from the same composition's stress-free polar phase (positive is tensile). It can stretch and shear out of that plane. The polar phase's long axis is a, its polar and spacer layers alternate along b, and its polar axis is c. Space groups are those of the pure oxides. The starting state was tested for a plateau by relaxing its atoms further, towards 0.001 eV/Å, and then its cell if they moved, and any fall of over 0.5 meV per formula unit was kept. The reversed states and any minimum on a route weren't tested so. The cations are in one fixed quasi-random arrangement. Coordinations are Hoppe's effective ones, with their weighted bond lengths. The dopants' and vacancies' sites aren't searched again in the reversed state, so it can differ in energy. Uniform reversal is a climbing elastic band on which the rows of anions along c are held in step, as is the ions' net shift along a and b. The atoms are otherwise free. A barrier is its top over the starting state. That top wasn't tested for a second unstable direction, so a lower way may lie beside it. The polarisation is half the charge that a reversal moves along c, by Berry phases. Those phases, and the images' and the reversed state's energies, are at (¼, ¼, ¼). The steepest slope is the field along c at which the band's own path would run downhill throughout. Nothing is relaxed in a field, so it only estimates the intrinsic coercive field. Real films switch by nuclei and moving walls, at lower fields. The free path holds no atoms, and its barrier depends on the cell's size. It was searched with PET-MAD, on which its way between the saddles rests. The other methods have only the saddle that is highest in the main one.", "known_errors": ["The checks against measurements give mean differences, for r²SCAN+rVV10 unless another method is named. Our marks were set beforehand. A value's is in brackets, and changes between compositions or stresses have to be within 50% of their size, with 80% going the right way.", "The polarisation by the tetragonal route, against spontaneous ones inferred from Y-doped HfO2 films: 12% off on 3 values (mark 20%). This met our marks.", "That polarisation, against √3 times the remanent one of (111) HfO2 films with Ce, Y or Zr: 2.1 times as large on 5 values (mark 20%); the changes are 46% off; 2 of 2 go the right way. This missed our marks. A remanent value counts only the part of a film that is polar and switches.", "The steepest slope of a uniform reversal's energy against its polarisation, on the route where it's least, against the coercive fields along c of (111) HfO2 films with Ce, Y or Zr: 7.7 times as large on 5 values (mark 50%). This missed our marks. Films switch by nuclei and moving walls.", "Barriers have no measured values. Other dopants weren't checked, nor the effects of vacancies or strain.", "VASP's r²SCAN+rVV10 differs by 4% on 22 barriers (of 74 meV per formula unit on average).", "In undoped crystals, on 24 barriers (of 106 meV per formula unit on average), the differences from the RPA are 5% for r²SCAN+rVV10, 7% for r²SCAN, 5% for PBEsol, 9% for LDA and 12% for HSE06.", "The free path is searched twice, the second time harder, and the lower sound one is kept. ", "Our DFT code warns that the Berry phases' mesh is coarse, but 2×2×4 k-points changed 15 polarisations by 0.3% at most.", "Another quasi-random arrangement of the dopants changed 48 uniform barriers by 11% on average, and 37 meV per formula unit at most."], "starting_state": {"r²SCAN+rVV10": {"a_b_c_A": [5.297, 5.092, 5.121], "angles_deg": [91.4, 91.4, 91.4], "volume_per_cation_site_A3": 34.5, "by_element": {"Lu": {"coordination": 6.3, "bond_A": 2.23, "bader_charge_e": 2.21}, "Hf": {"coordination": 6.6, "bond_A": 2.141, "bader_charge_e": 2.73}, "Zr": {"coordination": 6.5, "bond_A": 2.149, "bader_charge_e": 2.69}, "O": {"coordination": 3.4, "bond_A": 2.149, "bader_charge_e": -1.36}}, "mean_anion_shifts_from_fluorite_A": {"tetragonal_along_a": 0.351, "polar_along_c": 0.25, "antipolar_along_c": 0.249}, "mean_stress_in_the_plane_GPa": 6.4}, "gap_eV": {"r²SCAN+rVV10": 3.84, "HSE06": 4.97}}, "uniform_reversal": {"by the tetragonal structure": {"motion": "The threefold oxygens go back through their fluorite sites, and the same layers end polar.", "barrier_meV_per_formula_unit": {"r²SCAN+rVV10": 31.7, "r²SCAN": 30.7, "PBEsol": 30.7, "LDA": 28.5, "HSE06": 33.4}, "polarisation_uC_per_cm2": {"r²SCAN+rVV10": 44.0, "r²SCAN": 41.8, "PBEsol": 44.8, "LDA": 47.0}, "steepest_slope_as_a_field_there_and_back_MV_per_cm": {"r²SCAN+rVV10": [7.7, 7.5], "r²SCAN": [7.1, 6.4], "PBEsol": [7.4, 7.2], "LDA": [7.1, 7.8]}, "reversed_state's_energy_meV_per_formula_unit": {"r²SCAN+rVV10": 7.0, "r²SCAN": 6.9, "PBEsol": 6.8, "LDA": 6.3}, "r²SCAN+rVV10": {"band": "It began as a straight one by the undistorted tetragonal structure, since a band by way of the relaxed tetragonal minimum was higher.", "polarisation_normal_to_the_film_uC_per_cm2": 25.0, "anions'_mean_travel_against_the_cations_A": 0.494, "effective_charge_of_an_anion_over_that_travel_e": -1.95, "images": {"charge_switched_uC_per_cm2": [0.0, 6.1, 12.8, 20.0, 27.4, 37.7, 46.1, 52.8, 62.1, 69.1, 75.7, 82.0, 88.1], "energy_meV_per_formula_unit": [0.0, 4.6, 24.5, 27.3, 24.5, 22.9, 28.0, 31.5, 29.3, 21.7, 11.8, 7.0], "largest_force_left_eV_per_A": 0.06}}, "top": {"r²SCAN+rVV10": {"a_b_c_A": [5.26, 5.111, 5.094], "angles_deg": [91.5, 92.2, 91.6], "volume_per_cation_site_A3": 34.19, "by_element": {"Lu": {"coordination": 6.6, "bond_A": 2.231, "bader_charge_e": 2.22}, "Hf": {"coordination": 6.3, "bond_A": 2.126, "bader_charge_e": 2.73}, "Zr": {"coordination": 6.2, "bond_A": 2.139, "bader_charge_e": 2.69}, "O": {"coordination": 3.2, "bond_A": 2.138, "bader_charge_e": -1.36}}, "mean_anion_shifts_from_fluorite_A": {"tetragonal_along_a": 0.301, "polar_along_c": -0.092, "antipolar_along_c": -0.091}, "mean_stress_in_the_plane_GPa": 3.5}, "gap_eV": {"r²SCAN+rVV10": 4.09, "HSE06": 5.26}}}, "with the layers changing roles": {"motion": "The spacer layers turn polar as the polar ones turn into spacers. Halfway is the Pbcn structure, or the tetragonal one where the antipolar shift vanishes.", "barrier_meV_per_formula_unit": {"r²SCAN+rVV10": 30.2, "r²SCAN": 28.4, "PBEsol": 28.2, "LDA": 26.9, "HSE06": 29.6}, "polarisation_uC_per_cm2": {"r²SCAN+rVV10": 43.6, "r²SCAN": 41.4, "PBEsol": 44.1, "LDA": 46.4}, "steepest_slope_as_a_field_there_and_back_MV_per_cm": {"r²SCAN+rVV10": [7.9, 7.5], "r²SCAN": [7.2, 6.9], "PBEsol": [7.5, 6.8], "LDA": [7.5, 6.5]}, "reversed_state's_energy_meV_per_formula_unit": {"r²SCAN+rVV10": 6.5, "r²SCAN": 4.7, "PBEsol": 6.6, "LDA": 8.7}, "antipolar_shift_near_halfway_A": {"r²SCAN+rVV10": 0.05, "r²SCAN": 0.05, "PBEsol": 0.04, "LDA": 0.06}, "r²SCAN+rVV10": {"polarisation_normal_to_the_film_uC_per_cm2": 24.8, "anions'_mean_travel_against_the_cations_A": 0.489, "effective_charge_of_an_anion_over_that_travel_e": -1.95, "images": {"charge_switched_uC_per_cm2": [0.0, 4.0, 7.1, 9.5, 12.0, 16.1, 22.1, 28.2, 46.5, 62.8, 71.7, 80.2, 87.1], "energy_meV_per_formula_unit": [0.0, 2.2, 6.1, 10.1, 14.5, 20.5, 26.3, 27.7, 24.6, 30.1, 26.1, 13.6, 6.5], "largest_force_left_eV_per_A": 0.05}}, "top": {"r²SCAN+rVV10": {"a_b_c_A": [5.25, 5.123, 5.098], "angles_deg": [91.3, 92.2, 91.6], "volume_per_cation_site_A3": 34.22, "by_element": {"Lu": {"coordination": 6.4, "bond_A": 2.232, "bader_charge_e": 2.22}, "Hf": {"coordination": 6.2, "bond_A": 2.123, "bader_charge_e": 2.73}, "Zr": {"coordination": 6.3, "bond_A": 2.143, "bader_charge_e": 2.69}, "O": {"coordination": 3.2, "bond_A": 2.138, "bader_charge_e": -1.36}}, "mean_anion_shifts_from_fluorite_A": {"tetragonal_along_a": 0.302, "polar_along_c": -0.094, "antipolar_along_c": 0.107}, "mean_stress_in_the_plane_GPa": 3.3}, "gap_eV": {"r²SCAN+rVV10": 4.1, "HSE06": 5.24}}}, "across the cation planes": {"motion": "The threefold oxygens go on through a plane of cations, by the Pbcm structure. That moves charge the opposite way to the other two routes.", "barrier_meV_per_formula_unit": {"r²SCAN+rVV10": 163.9, "r²SCAN": 173.8, "PBEsol": 163.5, "LDA": 165.3, "HSE06": 190.3}, "polarisation_uC_per_cm2": {"r²SCAN+rVV10": 69.6, "r²SCAN": 71.2, "PBEsol": 69.4, "LDA": 69.2}, "steepest_slope_as_a_field_there_and_back_MV_per_cm": {"r²SCAN+rVV10": [18.8, 17.6], "r²SCAN": [19.1, 18.0], "PBEsol": [18.9, 17.7], "LDA": [20.2, 19.1]}, "reversed_state's_energy_meV_per_formula_unit": {"r²SCAN+rVV10": -3.3, "r²SCAN": -3.4, "PBEsol": -3.8, "LDA": -4.2}, "r²SCAN+rVV10": {"polarisation_normal_to_the_film_uC_per_cm2": 39.6, "anions'_mean_travel_against_the_cations_A": 0.754, "effective_charge_of_an_anion_over_that_travel_e": -2.02, "images": {"charge_switched_uC_per_cm2": [0.0, 7.9, 18.3, 31.2, 48.1, 68.0, 86.9, 104.7, 120.2, 131.2, 139.3], "energy_meV_per_formula_unit": [0.0, 8.3, 39.0, 90.2, 141.6, 163.5, 144.9, 98.3, 41.0, 6.5, -3.3], "largest_force_left_eV_per_A": 0.07}}, "top": {"r²SCAN+rVV10": {"a_b_c_A": [5.34, 5.037, 5.062], "angles_deg": [92.8, 91.6, 91.5], "volume_per_cation_site_A3": 33.97, "by_element": {"Lu": {"coordination": 5.7, "bond_A": 2.217, "bader_charge_e": 2.21}, "Hf": {"coordination": 6.1, "bond_A": 2.124, "bader_charge_e": 2.72}, "Zr": {"coordination": 5.9, "bond_A": 2.134, "bader_charge_e": 2.67}, "O": {"coordination": 3.1, "bond_A": 2.121, "bader_charge_e": -1.35}}, "mean_anion_shifts_from_fluorite_A": {"tetragonal_along_a": 0.343, "polar_along_c": 0.612, "antipolar_along_c": 0.611}, "mean_stress_in_the_plane_GPa": 7.3}, "gap_eV": {"r²SCAN+rVV10": 3.86, "HSE06": 4.89}}}}, "easiest_uniform_route": {"r²SCAN+rVV10": "with the layers changing roles or by the tetragonal structure (within 2 meV)", "r²SCAN": "with the layers changing roles", "PBEsol": "with the layers changing roles", "LDA": "with the layers changing roles or by the tetragonal structure (within 2 meV)", "HSE06": "with the layers changing roles"}, "lowest_free_path_found": {"search": "PET-MAD relaxed 14 paths, towards 3 reversed states. The one that was kept, by its r²SCAN+rVV10 top, began as the route with the layers changing roles, taken as a moving front. It has 2 high summits in PET-MAD, of which r²SCAN+rVV10 refined 2.", "barrier_meV_per_formula_unit": {"r²SCAN+rVV10": 23.1, "r²SCAN": 21.4, "PBEsol": 21.0, "LDA": 19.2, "HSE06": 22.5}, "r²SCAN+rVV10": {"barrier_eV_per_cell": 0.74, "barrier_over_the_lowest_uniform_one": 0.76, "rows_of_oxygen_at_the_top": {"under a fifth of the way": 0, "on their way": 8, "over four fifths of the way": 8}}, "top": {"r²SCAN+rVV10": {"a_b_c_A": [5.245, 5.12, 5.099], "angles_deg": [91.4, 92.3, 91.7], "volume_per_cation_site_A3": 34.18, "by_element": {"Lu": {"coordination": 6.5, "bond_A": 2.237, "bader_charge_e": 2.22}, "Hf": {"coordination": 6.2, "bond_A": 2.121, "bader_charge_e": 2.73}, "Zr": {"coordination": 6.4, "bond_A": 2.143, "bader_charge_e": 2.69}, "O": {"coordination": 3.2, "bond_A": 2.138, "bader_charge_e": -1.36}}, "mean_anion_shifts_from_fluorite_A": {"tetragonal_along_a": 0.304, "polar_along_c": -0.104, "antipolar_along_c": 0.11}, "mean_stress_in_the_plane_GPa": 2.8}, "gap_eV": {"r²SCAN+rVV10": 4.19, "HSE06": 5.33}}}, "changes": {"from": "Hf0.5Zr0.5O2 with Lu on 6.25% of the cation sites and compensating vacancies on 1.56% of the O sites, as a (111) film at 0% biaxial strain", "the barrier to uniform reversal by the tetragonal structure, in meV per formula unit": {"methods_agree_on_the_sign": "yes", "note": "In the other case the band may not take the lowest way."}, "the barrier to uniform reversal with the layers changing roles, in meV per formula unit": {"r²SCAN+rVV10": -19.8, "r²SCAN": -21.1, "PBEsol": -19.8, "LDA": -18.3, "HSE06": -18.4, "methods_agree_on_the_sign": "yes"}, "the barrier to uniform reversal across the cation planes, in meV per formula unit": {"r²SCAN+rVV10": 10.6, "r²SCAN": 9.8, "PBEsol": 8.9, "LDA": 10.9, "HSE06": 9.3, "methods_agree_on_the_sign": "yes"}, "the barrier on the lowest free path found, in meV per formula unit": {"r²SCAN+rVV10": -19.6, "r²SCAN": -21.7, "PBEsol": -19.8, "LDA": -17.6, "HSE06": -19.3, "methods_agree_on_the_sign": "yes", "note": "The two paths lead to different reversed states, by different routes, which the methods can rank differently. The two paths differ in kind, as only one has its rows in step at its top."}, "the polarisation that reverses by the tetragonal structure, in μC/cm²": {"r²SCAN+rVV10": -5.5, "r²SCAN": -6.0, "PBEsol": -5.3, "LDA": -4.9, "methods_agree_on_the_sign": "yes"}, "the polarisation that reverses across the cation planes, in μC/cm²": {"r²SCAN+rVV10": 3.1, "r²SCAN": 3.6, "PBEsol": 3.1, "LDA": 2.9, "methods_agree_on_the_sign": "yes"}}, "r²SCAN+rVV10_structure_at_the_top_with_the_layers_changing_roles": {"cell_A": [[10.498, -0.062, -0.182], [-0.223, 10.241, -0.182], [-0.223, -0.062, 10.193]], "fractional_positions": {"Lu": "0.0026 0.9947 0.0252; 0.2362 0.5023 0.2797", "Hf": "0.0115 0.9985 0.5255; 0.9947 0.2560 0.7748; 0.0138 0.4938 0.5241; 0.9891 0.7561 0.2785; 0.2582 0.2473 0.5185; 0.2597 0.7483 0.5207; 0.5021 0.2506 0.2810; 0.4906 0.2625 0.7837; 0.5110 0.5209 0.0137; 0.5112 0.4989 0.5222; 0.4928 0.7605 0.2786; 0.7456 0.9843 0.7724; 0.7612 0.2401 0.0105; 0.7590 0.2450 0.5192; 0.7622 0.7442 0.0095", "Zr": "0.9920 0.2538 0.2766; 0.0069 0.5036 0.0199; 0.9954 0.7519 0.7713; 0.2384 0.9909 0.2785; 0.2447 0.9878 0.7727; 0.2355 0.2320 0.0059; 0.2444 0.4943 0.7748; 0.2524 0.7512 0.0251; 0.5016 0.0159 0.0251; 0.5130 0.0027 0.5279; 0.4918 0.7620 0.7779; 0.7423 0.9971 0.2674; 0.7352 0.4962 0.2681; 0.7449 0.4871 0.7692; 0.7562 0.7469 0.5155", "O": "0.1585 0.1097 0.1356; 0.0901 0.1126 0.3814; 0.1730 0.1074 0.6256; 0.1028 0.1230 0.8811; 0.1038 0.3618 0.1418; 0.1420 0.3645 0.4058; 0.1020 0.3666 0.6500; 0.1412 0.3714 0.8943; 0.1603 0.6078 0.1173; 0.0879 0.6155 0.3814; 0.1698 0.6096 0.6270; 0.0949 0.6123 0.8733; 0.1015 0.8576 0.1534; 0.1451 0.8683 0.4042; 0.1016 0.8677 0.6482; 0.1449 0.8673 0.8959; 0.4017 0.1676 0.1221; 0.3448 0.1399 0.3775; 0.4227 0.1406 0.6305; 0.3483 0.1336 0.8762; 0.3964 0.3851 0.3832; 0.3529 0.3797 0.6489; 0.3877 0.3826 0.9139; 0.4074 0.6355 0.1307; 0.3444 0.6520 0.3785; 0.4193 0.6364 0.6268; 0.3507 0.6366 0.8812; 0.3470 0.8882 0.1482; 0.3966 0.8889 0.3990; 0.3542 0.8781 0.6507; 0.3936 0.8858 0.8999; 0.6495 0.1350 0.1375; 0.5961 0.1150 0.3851; 0.6766 0.1035 0.6265; 0.5984 0.1240 0.8810; 0.5611 0.3957 0.1572; 0.6485 0.3668 0.3968; 0.5990 0.3621 0.6462; 0.6414 0.3752 0.9009; 0.6600 0.6259 0.1279; 0.5881 0.6167 0.3810; 0.6706 0.6014 0.6220; 0.6039 0.6255 0.8754; 0.5870 0.8899 0.1524; 0.6474 0.8681 0.3938; 0.6031 0.8639 0.6470; 0.6429 0.8753 0.9024; 0.8974 0.1384 0.1324; 0.8419 0.1388 0.3788; 0.9219 0.1396 0.6242; 0.8495 0.1248 0.8767; 0.8353 0.3818 0.1431; 0.8951 0.3851 0.3959; 0.8543 0.3764 0.6489; 0.8924 0.3686 0.8989; 0.9125 0.6383 0.1259; 0.8356 0.6419 0.3691; 0.9166 0.6349 0.6213; 0.8510 0.6199 0.8821; 0.8427 0.8754 0.1485; 0.8960 0.8847 0.3980; 0.8536 0.8798 0.6462; 0.8871 0.8654 0.8919"}}, "run_times": ["tighter r²SCAN+rVV10 relaxations of the phases in our DFT code, 6 runs (95 atoms): 54 to 176 s each on 8 vCPUs (AMD EPYC 9755, Intel Xeon).", "one route's r²SCAN+rVV10 relaxations and elastic bands in our DFT code, with starts and steps from PET-MAD, 4 runs (95 atoms): 769 to 1,518 s each on 8 vCPUs (AMD EPYC 9755).", "a search for paths with PET-MAD, and its r²SCAN+rVV10 saddles in our DFT code, 2 runs (95 atoms): 1,092 to 1,609 s each on 16 vCPUs (Intel Xeon 6975P-C).", "r²SCAN+rVV10 single points in our DFT code, with a search for lower electronic states and Bader charges (95 atoms): 2,177 s on 8 vCPUs (AMD EPYC 9755).", "the phases, bands and saddle relaxed again in r²SCAN, in our DFT code, with steps from PET-MAD (95 atoms): 1,971 s on 8 vCPUs (AMD EPYC 9755).", "tighter r²SCAN relaxations of the phases in our DFT code (95 atoms): 342 s on 8 vCPUs (AMD EPYC 9755).", "r²SCAN single points in our DFT code, with a search for lower electronic states (95 atoms): 973 s on 8 vCPUs (AMD EPYC 9755).", "the phases, bands and saddle relaxed again in PBEsol, in our DFT code, with steps from PET-MAD (95 atoms): 1,306 s on 8 vCPUs (AMD EPYC 9755).", "tighter PBEsol relaxations of the phases in our DFT code (95 atoms): 305 s on 8 vCPUs (AMD EPYC 9755).", "PBEsol single points in our DFT code, with a search for lower electronic states (95 atoms): 276 s on 8 vCPUs (AMD EPYC 9755).", "the phases, bands and saddle relaxed again in LDA, in our DFT code, with steps from PET-MAD (95 atoms): 1,600 s on 8 vCPUs (AMD EPYC 9755).", "tighter LDA relaxations of the phases in our DFT code (95 atoms): 185 s on 8 vCPUs (AMD EPYC 9755).", "LDA single points in our DFT code, with a search for lower electronic states (95 atoms): 217 s on 8 vCPUs (AMD EPYC 9755).", "HSE06 single points in our DFT code, with a search for lower electronic states (95 atoms): 80 s on one H100.", "r²SCAN+rVV10 single points in our DFT code, with a search for lower electronic states and Berry phases (95 atoms): 2,315 s on 8 vCPUs (AMD EPYC 9755).", "r²SCAN single points in our DFT code, with a search for lower electronic states and Berry phases (95 atoms): 2,189 s on 8 vCPUs (AMD EPYC 9755).", "PBEsol single points in our DFT code, with a search for lower electronic states and Berry phases (95 atoms): 690 s on 8 vCPUs (AMD EPYC 9755).", "LDA single points in our DFT code, with a search for lower electronic states and Berry phases (95 atoms): 545 s on 8 vCPUs (AMD EPYC 9755)."]}